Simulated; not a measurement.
{"formula": "MnCo3Pt12", "space_group": "P4/mmm", "property": "magnetocrystalline anisotropy and orbital moments", "method": {"name": "r²SCAN with spin–orbit coupling, in the projected form, by second variation, summed by tetrahedra", "program": "dft", "known_error": "On 20 ferromagnetic metals in our tests, given their measured structures and orders, it had the measured easy direction for 16 and the anisotropy constant within a factor of two for 10, but another order can reverse its sign. r²SCAN has no unique form for spins that can tilt. On 60 random magnets with small cells, in the DFT code but with smearing, older PAW data and coarser k-meshes, the spin–orbit part in its multicollinear form, which we trust less, differed from the projected form's by a median of 21%, and had the other sign for 6. In the projected form, second variation came within 10% of self-consistent runs for 56 of the 58 of those that had both."}, "notes": ["With so heavy an element, second variation can be a third off a self-consistent result.", "The anisotropy is for 0 K, and includes the dipolar energy. We haven't tested the orbital moments against measurements.", "An element's sites are numbered as they come in the structure.", "The remaining notes are on the crystal's structure and ground state.", "r²SCAN can give a metal moments that are too large, or that the real one lacks, and can choose the wrong order."], "values": {"anisotropy_constant_MJ_per_m3": -0.49, "anisotropy_energy_meV_per_magnetic_atom": -0.18, "easy_plane_at_right_angles_to": "c", "direction_is_clear_of_the_k_point_error": true, "field_that_turns_it_out_of_the_plane_T": 1.7, "spin_magnetisation_T": 0.7, "orbital_moments_μB": {"spins along c": {"Mn": 0.022, "Co1": 0.073, "Co2": 0.07, "Pt1": 0.032, "Pt2": 0.058, "Pt3": 0.056, "Pt4": 0.048, "Pt5": 0.067}, "spins along [110]": {"Mn": 0.028, "Co1": 0.072, "Co2": 0.08, "Pt1": 0.036, "Pt2": 0.067, "Pt3": 0.06, "Pt4": 0.048, "Pt5": 0.062}}}, "structure": {"cell": {"a": 3.879, "c": 15.542}, "sites": [["Mn", "1a", 0, 0, 0], ["Co", "1b", 0, 0, 0.5], ["Co", "2g", 0, 0, 0.2518], ["Pt", "1c", 0.5, 0.5, 0], ["Pt", "1d", 0.5, 0.5, 0.5], ["Pt", "2h", 0.5, 0.5, 0.2516], ["Pt", "4i", 0, 0.5, 0.1274], ["Pt", "4i", 0, 0.5, 0.3759]], "relaxed_in": "r²SCAN", "starting_structure": "a calculated one from the Alexandria database"}, "ground_state": {"method": "r²SCAN", "program": "dft", "energy_above_hull_meV_per_atom": null, "magnetic_order": "ferromagnetic"}, "notes_on_the_results": {"notes": ["Spin–orbit coupling is added to the collinear state by second variation. In r²SCAN the spin moments within atomic spheres are Mn 4.07, Co1 2.30, Co2 2.31, Pt1 0.28, Pt2 0.30, Pt3 0.29, Pt4 0.28, Pt5 0.31 μB. The magnetic atoms are taken to be those of Mn, Co1 and Co2.", "The spins lie in the plane at right angles to c. Along c they cost 0.177 meV per magnetic atom more, so K = −0.49 MJ/m³, to within about 0.12 from the k-points and how they are summed.", "In meV per magnetic atom, the energy along [110] less that along c is made of −0.168 from spin–orbit coupling in second variation with smearing, −0.005 from removing the smearing and −0.004 from the dipolar fields between the atoms (without a sample's shape). Half the change in each element's spin–orbit energy is Mn −0.008, Co −0.133, Pt −0.044. That splits what two elements cause together equally between them, and would add up to the first part if second order were exact.", "Orbital moments are means over a site's atoms, projected on orthogonalised (Löwdin) atomic orbitals, in second variation, and positive where parallel to the atom's spin.", "As a magnet it has no easy axis, and so no magnetic hardness.", "The dipolar part is summed over the spin density of the run without spin–orbit coupling. It leaves out each atom's field on itself, taking an atom to be all the points that lie nearest to it.", "In its projected form, r²SCAN sees the spin density only along the direction that is being tested, so a tilt of the spins away from that direction has no exchange field.", "The finest k-mesh has 5,400 points. The directions' energies are summed on it by tetrahedra, which have no smearing but converge more slowly with the k-mesh. The density, the spin and orbital moments and the elements' shares have a Gaussian smearing of 0.1 eV. The PAW data and the cutoff, of 627 eV, are the defaults of the DFT code.", "The remaining notes are on the crystal's structure and ground state.", "The energy above the hull isn't given."]}, "run_times": {"this_property": ["r²SCAN single point (16 atoms, 200 k-points, spin-polarised): 54 s on 8 vCPUs (Intel Xeon).", "NumPy and SciPy, dipolar sum over the spin density: 10 s on 8 vCPUs (Intel Xeon).", "r²SCAN single point with force-theorem magnetic anisotropy, continued from the converged state, 2 runs (16 atoms, 200 k-points, spin-polarised): 5.7 min (1,600-point k-mesh for the non-self-consistent bands) and 10 min (5,400-point k-mesh for the non-self-consistent bands) on 8 vCPUs (Intel Xeon).", "Together these used 2.3 vCPU-hours."]}}